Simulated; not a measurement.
{"formula": "AgSO4", "space_group": "Pnma", "property": "altermagnetism and spin splitting", "method": {"name": "r²SCAN", "program": "dft", "known_error": "Its classing of a given order agreed with a second analysis for all 137 antiferromagnets in our tests, and r²SCAN overstated the largest splitting by 40% in the one metal that we set against photoemission (Yang et al., arXiv:2405.12575)."}, "notes": ["In the calculated order, spins are opposed in all of the Ag–Ag pairs at 3.64 Å and in none at 5.05 Å. The real crystal's pattern can be another.", "The remaining notes are on the crystal's structure and ground state.", "r²SCAN can choose the wrong magnetic order, or give one to a crystal that really has none."], "caution": "The crystal's structure or ground state is in some doubt; see the notes after the results.", "structure": {"cell": {"a": 8.721, "b": 7.282, "c": 5.097}, "sites": [["Ag", "4a", 0, 0, 0], ["S", "4c", 0.189, 0.25, 0.461], ["O", "4c", 0.142, 0.25, 0.7343], ["O", "4c", 0.3654, 0.25, 0.4435], ["O", "8d", 0.1411, 0.0796, 0.3286]], "relaxed_in": "r²SCAN", "starting_structure": "a guess, made by putting other elements into another crystal's structure, and relaxing or resizing it with learned potentials"}, "values": {"is_altermagnet": true, "largest_spin_moment_within_a_sphere_μB": 0.4, "wave_type": "d", "mean_splitting_in_the_top_1_eV_of_filled_states_eV": 0.018, "mean_splitting_in_the_bottom_1_eV_of_empty_states_eV": 0.014, "largest_splitting_in_those_filled_states_eV": 0.19, "is_clearly_below_other_sorts_of_order": true, "best_other_order_less_best_altermagnet_meV_per_magnetic_atom": 4.8}, "ground_state": {"method": "r²SCAN", "program": "dft", "energy_above_hull_meV_per_atom": 0, "magnetic_order": "antiferromagnetic"}, "notes_on_the_results": {"notes": ["It is an altermagnet, of d-wave type. No translation or inversion takes one spin's atoms to the other's, but a twofold screw rotation does. So the two spins' bands are split, with a sign that changes across two surfaces through Γ. Of the orders that were searched, the best that isn't an altermagnet lies 4.8 meV per Ag higher. That compares the best order of each sort on the structure and k-points of the search's rougher runs, and so leaves out what each gains by relaxing. An order that alternates from cell to cell is no altermagnet. For each of the 7 distinct ways to double the cell, the one that is most like this order was also run, with no atom moved from this order's own relaxed structure. The lowest of those, which alternates across the (001) planes, lies 4.9 meV per Ag higher. The energy that is given for the best other order counts the lowest of the doubled cells too.", "The splittings leave out spin–orbit coupling, and are between each band and the same band of the other spin at its k-point. A mean splitting is over a mesh of 251 k-points that is skewed to keep off the planes where symmetry allows no splitting. The largest splitting found in the top 1 eV of the filled states is 0.19 eV, between −0.25 and −0.06 eV from the valence top, at a point near k = (0.2, 0.25, 0). Bands are paired in order of energy, which understates a splitting where they cross. Here k is in the reciprocal axes of the conventional cell.", "The remaining notes are on the crystal's structure and ground state.", "Without a U, the gap in r²SCAN of a compound with moments on an open d shell can be several times too narrow."]}, "run_times": {"this_property": ["r²SCAN single point with band energies (24 atoms, 120 k-points, bands at 125 k-points, spin-polarised): 43 s on 16 vCPUs (AMD EPYC).", "r²SCAN single point, 8 runs (spin-polarised): from 10 s (24 atoms, 64 k-points) to 33 s (48 atoms, 32 k-points) on 16 vCPUs (AMD EPYC), summing to 3.1 min.", "Together these used 61 vCPU-minutes."]}}